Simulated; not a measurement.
{"formula": "LaZrNi10", "space_group": "Pmmm", "property": "magnetic moments under pressure", "method": {"name": "r²SCAN, from cells of slightly less and more volume with the shape and atoms relaxed, at 0 K", "program": "dft", "known_error": "In our tests of r²SCAN on three strongly magnetic metals, the net moment's fall with pressure was within 12% of the measured one in two of them, but three times too small in YFe₂, and in 29 crystals whose d ln m/d ln V was 1 or more, another meta-GGA found no magnetic order in half, and typically differed by a factor of two in the rest."}, "notes": ["The remaining notes are on the crystal's structure and ground state.", "r²SCAN can give a metal moments that are too large, or that the real one lacks, and can choose the wrong order."], "structure": {"cell": {"a": 3.927, "b": 4.816, "c": 8.4}, "sites": [["La", "1a", 0, 0, 0], ["Zr", "1g", 0, 0.5, 0.5], ["Ni", "1d", 0.5, 0, 0.5], ["Ni", "1f", 0.5, 0.5, 0], ["Ni", "2q", 0, 0, 0.3429], ["Ni", "2r", 0, 0.5, 0.1809], ["Ni", "4v", 0.5, 0.2569, 0.2623]], "relaxed_in": "r²SCAN", "starting_structure": "a calculated one from the Alexandria database"}, "values": {"log_moment_slope_with_log_volume": 1.47, "hydrostatic_bulk_modulus_GPa": 167}, "ground_state": {"method": "r²SCAN", "program": "dft", "energy_above_hull_meV_per_atom": 20, "magnetic_order": "ferromagnetic"}, "notes_on_the_results": {"notes": ["With 2% less and more volume (steps of 0.02 in ln V), and the shape and atoms relaxed, in the same magnetic order, the pressure changes by +3.50 and −3.18 GPa, which is a bulk modulus of 167 GPa. Each 1% of volume changes a by 0.30%, b by 0.34% and c by 0.37%.", "The integral of the spin density's size, which is 0.42 μB per atom, changes by −2.89% when squeezed and by +2.97% when stretched, so d ln m/d ln V is 1.47. The net moment changes by −0.064 and +0.066 μB per formula unit."]}, "run_times": {"this_property": ["r²SCAN relaxation in a fixed cell, 6 runs (12 atoms, 550 k-points, spin-polarised): from 32 s to 87 s (both of those: 3 steps) on 16 vCPUs, summing to 5.8 min."]}}